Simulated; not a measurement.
{"material": "ZrRu₂ on 6H-SiC(000-1)", "family": "contacts to silicon carbide", "design": {"semiconductor": "6H-SiC", "face": "(000-1)", "contact": "ZrRu2"}, "name": "ZrRu₂ on 6H-SiC(000-1)", "semiconductor": "6H-SiC", "semiconductor_face": "(000-1)", "contact": "ZrRu2", "contact_structure": "relaxed from COD 1539261", "contact_space_group": "P6_3/mmc", "spin": "none, so any magnetic order is left out", "terminating_element": null, "segregated_element": null, "method": "Periodic cells of alternating semiconductor and contact, each with two interfaces and its own orientation of the contact, which takes the strain. The learned potential PET-MAD chose each cell's endings and arrangement. Our DFT code then relaxed all but the semiconductor's middle in r²SCAN (PAW, 480 eV). A barrier joins r²SCAN's Fermi level to the bulk's HSE06 band edges through the electrostatic potential in that middle, with spin–orbit coupling in the valence edge. It is the named face's, and the interface energy is the mean of that face's and the opposite one's. The interface energy is against the bulk semiconductor and the strained contact, whose strain energy is the learned potential's, at the chemical potentials given, which are in the middle of any range that is left free, and against the pure element for any added atoms. That with no reservoir has each cell at the potentials that favour it least, of those that the two crystals allow. A relaxation has settled once its forces are under 0.12 eV/Å and the next step promises under 0.03 eV, or once they are under 0.35 eV/Å and two steps have gained under 0.03 eV.", "check_against_measurements": {"summary": "This method failed its comparison with measurements on such contacts. Against 8 published barriers of cleanly laid or reacted contacts on bare 6H-SiC, it was 0.39 eV off (root mean square), and 0.18 eV too high on average. Seven more, on oxygen-covered 3C-SiC, were 0.71 eV too low. Over all 15, the difference between two contacts was 0.51 eV off, which is worse than the 0.41 eV of predicting none, and had the right sign in only 12 of 23 pairs that differ by 0.2 eV or more. Most compounds, and interface energies, are unchecked. The calculated gaps are 0.11 to 0.14 eV under the measured ones in Hara's thesis (Kyoto University). So these values are this method's, and aren't known to be a real contact's.", "properties": {}}, "notes": ["with one cell, the barrier is that of the arrangement found, and another search could give a different one", "on this polar face the barrier is rough, as the potential's slope in the semiconductor's middle is followed in a straight line to the face", "every interface is clean and at 0 K; the search lets the outer 3 to 4 Å of each crystal mix, which for a reactive metal can take up most or all of the contact, as that may be only 11 Å thick", "the search is short and can miss the lowest arrangement, and the barriers have no image lowering or band bending", "the k-mesh is shifted to leave out the zone's centre, so states at a band's very edge aren't sampled; a negative barrier means that the Fermi level lies in the band, and its size is rough", "VASP supplied the band edges' small steps from the k-mesh to the true extrema, and the spin–orbit shift", "the search could add or remove outer atoms, so the element that meets the contact needn't be the one that usually ends this face"], "electron_barrier_eV": 1.26, "hole_barrier_eV": 1.64, "hse06_band_gap_eV": 2.91, "interface_energy_J_per_m2": 0.88, "interface_energy_with_no_reservoir_J_per_m2": 1.22, "values_are": "means over the cells", "cells_without_a_result": 0, "barrier_standard_error_eV": 0.27, "barrier_standard_error_is": "from the 0.27 eV by which such a contact's cells usually scatter", "chemical_potentials_against_the_elements_eV": {"Si": -0.36, "C": -0.36, "Zr": -0.61, "Ru": -0.3}, "cells": [{"contact_face": "(0001)", "contact_strains_percent": [3.7, 3.7], "area_angstrom2": 24.6, "formula": "C24Ru20Si27Zr10", "electron_barrier_eV": 1.26, "hole_barrier_eV": 1.64, "interface_energy_J_per_m2": 0.88, "rough_electron_barrier_at_the_opposite_face_eV": 1.0, "k_mesh": [6, 6, 1], "largest_force_eV_per_angstrom": 0.175, "relaxation_settled": true, "thickest_mixed_layer_angstrom": 0.0, "contact_atoms": 30, "contact_atoms_over_3.6_angstrom_from_the_semiconductors": 23, "structure_from_the_learned_potential": {"lattice_angstrom": [[4.615, 2.664, 0.0], [-4.615, 2.664, 0.0], [-1.543, 0.894, 42.277]], "species": ["Ru", "Ru", "Ru", "Zr", "Zr", "Ru", "Si", "Si", "Si", "C", "C", "C", "Si", "Si", "Si", "C", "C", "C", "Si", "Si", "Si", "C", "C", "C", "Si", "Si", "Si", "C", "C", "C", "Si", "Si", "Si", "C", "C", "C", "Si", "Si", "Si", "C", "C", "C", "Si", "Si", "Si", "C", "C", "C", "Si", "Si", "Si", "C", "C", "C", "Si", "Si", "Si", "Ru", "Ru", "Ru", "Zr", "Ru", "Zr", "Ru", "Ru", "Ru", "Zr", "Ru", "Zr", "Ru", "Ru", "Ru", "Zr", "Ru", "Zr", "Ru", "Ru", "Ru", "Zr", "Ru", "Zr"], "cartesian_positions_angstrom": [[0.777, 2.261, -14.483], [0.725, 4.878, -14.48], [-1.514, 3.523, -14.478], [-1.545, 0.892, -12.885], [1.535, 0.89, -12.374], [-0.0, 3.559, -12.206], [1.545, 4.381, -10.379], [3.126, 1.814, -10.382], [-0.057, 1.802, -10.382], [-3.076, 3.555, -9.824], [-0.0, 3.554, -9.739], [3.077, 3.554, -9.734], [-3.077, 3.554, -7.892], [3.077, 3.554, -7.843], [0.0, 3.554, -7.844], [1.538, 2.66, -7.258], [-4.609, 2.668, -7.258], [-1.543, 2.67, -7.258], [-1.541, 2.668, -5.348], [0.005, 0.003, -5.348], [1.539, 2.662, -5.348], [1.539, 0.889, -4.723], [-1.537, 0.889, -4.729], [0.001, 3.553, -4.729], [1.538, 0.888, -2.831], [-1.538, 0.888, -2.831], [0.0, 3.553, -2.831], [0.0, 1.776, -2.204], [1.538, 4.441, -2.204], [-1.538, 4.441, -2.204], [0.0, 1.776, -0.317], [1.538, 4.441, -0.317], [-1.538, 4.441, -0.317], [-1.538, 2.664, 0.307], [0.0, 0.0, 0.307], [1.538, 2.664, 0.307], [-1.538, 2.664, 2.2], [0.0, 0.0, 2.2], [1.538, 2.664, 2.2], [0.0, 1.776, 2.831], [1.538, 4.441, 2.831], [-1.538, 4.441, 2.831], [-0.0, 1.774, 4.715], [1.538, 4.439, 4.721], [-1.538, 4.439, 4.716], [1.538, 0.89, 5.348], [-1.534, 0.884, 5.348], [-0.004, 3.548, 5.348], [-0.007, 3.545, 7.238], [1.537, 0.892, 7.238], [-1.531, 0.882, 7.238], [-4.606, 2.653, 7.857], [-1.55, 2.657, 7.857], [1.54, 2.673, 7.858], [1.54, 3.02, 9.724], [-1.846, 2.486, 9.725], [-4.306, 2.484, 9.725], [-1.126, 0.651, 11.286], [1.532, 1.362, 11.287], [-0.41, 3.31, 11.287], [-3.081, 1.775, 12.75], [3.068, 1.776, 13.356], [-0.006, 1.774, 13.802], [2.279, 3.159, 15.395], [0.058, 4.433, 15.395], [-2.347, 3.051, 15.4], [-0.001, 1.776, 16.912], [3.077, 1.778, 17.463], [-3.078, 1.775, 17.98], [-0.744, 3.059, 19.526], [1.473, 1.777, 19.524], [-0.747, 0.495, 19.526], [-3.085, 1.78, 21.049], [3.069, 1.782, 21.59], [-0.008, 1.781, 22.122], [2.273, 3.168, 23.654], [0.055, 4.441, 23.658], [-2.35, 3.056, 23.659], [-0.006, 1.782, 25.217], [3.07, 1.785, 25.679], [-3.083, 1.782, 26.307]]}, "structure_relaxed_in_r2scan": {"lattice_angstrom": [[4.615, 2.664, 0.0], [-4.615, 2.664, 0.0], [-1.54, 0.89, 42.373]], "species": ["Ru", "Ru", "Ru", "Zr", "Zr", "Ru", "Si", "Si", "Si", "C", "C", "C", "Si", "Si", "Si", "C", "C", "C", "Si", "Si", "Si", "C", "C", "C", "Si", "Si", "Si", "C", "C", "C", "Si", "Si", "Si", "C", "C", "C", "Si", "Si", "Si", "C", "C", "C", "Si", "Si", "Si", "C", "C", "C", "Si", "Si", "Si", "C", "C", "C", "Si", "Si", "Si", "Ru", "Ru", "Ru", "Zr", "Ru", "Zr", "Ru", "Ru", "Ru", "Zr", "Ru", "Zr", "Ru", "Ru", "Ru", "Zr", "Ru", "Zr", "Ru", "Ru", "Ru", "Zr", "Ru", "Zr"], "cartesian_positions_angstrom": [[0.835, 2.278, -14.642], [0.679, 4.921, -14.644], [-1.527, 3.459, -14.643], [-1.534, 0.89, -13.071], [1.54, 0.892, -12.424], [0.004, 3.554, -12.439], [1.497, 4.339, -10.421], [3.187, 1.794, -10.419], [-0.068, 1.863, -10.421], [-3.076, 3.554, -9.874], [-0.0, 3.553, -9.622], [3.076, 3.554, -9.752], [-3.076, 3.553, -7.93], [3.077, 3.553, -7.869], [0.0, 3.553, -7.795], [1.548, 2.65, -7.242], [-4.607, 2.681, -7.242], [-1.556, 2.664, -7.242], [-1.549, 2.665, -5.35], [0.005, 0.01, -5.35], [1.544, 2.656, -5.35], [1.538, 0.888, -4.71], [-1.539, 0.889, -4.718], [0.0, 3.553, -4.726], [1.538, 0.888, -2.831], [-1.538, 0.888, -2.831], [0.0, 3.553, -2.831], [0.0, 1.776, -2.204], [1.538, 4.441, -2.204], [-1.538, 4.441, -2.204], [0.0, 1.776, -0.317], [1.538, 4.441, -0.317], [-1.538, 4.441, -0.317], [-1.538, 2.664, 0.307], [0.0, 0.0, 0.307], [1.538, 2.664, 0.307], [-1.538, 2.664, 2.2], [0.0, 0.0, 2.2], [1.538, 2.664, 2.2], [0.0, 1.776, 2.831], [1.538, 4.441, 2.831], [-1.538, 4.441, 2.831], [-0.001, 1.775, 4.72], [1.538, 4.44, 4.726], [-1.539, 4.44, 4.72], [1.538, 0.892, 5.347], [-1.535, 0.885, 5.347], [-0.005, 3.549, 5.347], [-0.008, 3.548, 7.24], [1.536, 0.893, 7.24], [-1.534, 0.884, 7.24], [-4.608, 2.656, 7.86], [-1.551, 2.658, 7.86], [1.538, 2.675, 7.859], [1.537, 3.028, 9.732], [-1.857, 2.482, 9.734], [-4.302, 2.478, 9.734], [-1.111, 0.628, 11.299], [1.543, 1.386, 11.295], [-0.438, 3.308, 11.294], [-3.077, 1.779, 12.718], [3.075, 1.77, 13.349], [-0.009, 1.78, 13.742], [2.293, 3.174, 15.362], [0.072, 4.416, 15.364], [-2.365, 3.059, 15.378], [0.011, 1.781, 16.838], [3.091, 1.789, 17.433], [-3.074, 1.782, 17.935], [-0.72, 3.054, 19.473], [1.454, 1.77, 19.47], [-0.746, 0.52, 19.47], [-3.067, 1.784, 21.014], [3.082, 1.789, 21.512], [0.007, 1.784, 22.085], [2.275, 3.181, 23.598], [0.064, 4.441, 23.59], [-2.353, 3.063, 23.594], [-0.014, 1.784, 25.157], [3.068, 1.779, 25.597], [-3.09, 1.779, 26.222]]}}], "notes_on_the_results": {"notes": ["the search could add or remove atoms at the chemical potentials given, as if from a reservoir, and the interface energy includes what that gained; had the two crystals been their only source, with pure elements left over, the same cells would give 1.22 J/m², or less if those elements reacted in turn"]}, "run_times": ["structure search with the learned potential PET-MAD (81 atoms): 458 s on 16 vCPUs (AMD EPYC).", "r²SCAN relaxation in our DFT code (81 atoms): 139 s on 16 vCPUs (AMD EPYC).", "r²SCAN single point in our DFT code (81 atoms): 253 s on 16 vCPUs (AMD EPYC)."]}